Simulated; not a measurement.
{"formula": "LaSbS2Br2", "space_group": "P2_1/c", "property": "spin–orbit splittings at the band edges", "method": {"name": "r²SCAN with spin–orbit coupling", "program": "dft", "known_error": "In our tests on 11 semiconductors with no atom heavier than tellurium, r²SCAN's split-off energies were typically 5% under the measured ones (in Carrier and Wei, arXiv:cond-mat/0403409), while its gaps are usually too narrow, and its spin splittings have had only one test against measurement (Sakano et al., arXiv:1205.3005)."}, "notes": ["The bands, and so the gap, were made self-consistent with spin–orbit coupling, with no atom moved.", "The crystal has an inversion, which with time reversal keeps every level twofold, so no band's spins are split.", "Coordinates of k are in the reciprocal axes of the conventional cell.", "The remaining notes are on the crystal's structure and ground state.", "The gap in r²SCAN+rVV10 is typically 20 to 30% too narrow, by our tests."], "values": {"r²SCAN_gap_without_the_coupling_eV": 2.47, "r²SCAN_gap_with_the_coupling_eV": 2.4, "valence_top_at": "near k = (0.5, 0.25, 0)", "conduction_bottom_at": "near k = (0.25, 0, −0.5)", "valence_spin_splitting_meV": 0, "valence_spin_splitting_coefficient_α_eV_Å": 0, "conduction_spin_splitting_meV": 0, "conduction_spin_splitting_coefficient_α_eV_Å": 0}, "structure": {"cell": {"a": 8.796, "b": 9.226, "c": 17.235, "beta": 104.43}, "sites": [["La", "4e", 0.1125, 0.1307, 0.2354], ["La", "4e", 0.3775, 0.6239, 0.256], ["Sb", "4e", 0.2277, 0.6584, 0.9462], ["Sb", "4e", 0.2328, 0.0464, 0.9569], ["S", "4e", 0.0287, 0.6498, 0.4492], ["S", "4e", 0.1613, 0.6699, 0.8017], ["S", "4e", 0.1644, 0.0703, 0.8121], ["S", "4e", 0.4262, 0.6481, 0.4483], ["Br", "4e", 0.0532, 0.617, 0.1261], ["Br", "4e", 0.3375, 0.5668, 0.6573], ["Br", "4e", 0.3419, 0.1801, 0.6647], ["Br", "4e", 0.4223, 0.1208, 0.3685]], "relaxed_in": "r²SCAN+rVV10", "starting_structure": "a measured one from the Crystallography Open Database"}, "ground_state": {"method": "r²SCAN+rVV10", "program": "dft", "energy_above_hull_meV_per_atom": 0, "magnetic_order": "none"}, "notes_on_the_results": {"notes": ["Without the coupling, neither edge is a threefold level that lies clear of the other bands, so no split-off energy is given."]}, "run_times": {"this_property": ["r²SCAN single point, 2 runs (48 atoms): 24 s (36 k-points) and 37 s (12 k-points) on 16 vCPUs.", "r²SCAN single point with band energies, 2 runs (48 atoms, 12 k-points): 36 s (bands at 38 k-points) and 37 s (bands at 37 k-points) on 16 vCPUs (AMD EPYC).", "r²SCAN+SOC single point with band energies (48 atoms, 12 k-points, with a search for the band edges over many further k-points): 81 s on 16 vCPUs (AMD EPYC).", "Together these used 57 vCPU-minutes."]}}